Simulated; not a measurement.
{"formula": "Cs2SnIBr3", "space_group": "I4mm", "property": "Bader charges", "method": {"name": "r²SCAN+rVV10, with Bader's analysis of the density", "program": "our DFT code", "known_error": "In our tests on over 100 crystals, our DFT code's and VASP's mean charges of an element differed by 0.01 e in the median, and by about 0.3 e at most, in perchlorates, where our DFT code's match a calculation with all the electrons."}, "notes": ["Sites are numbered by element in the order of the structure's list, and are given only where an element's atoms differ by 0.05 e or more.", "A Bader charge is not an oxidation state: in a salt it's usually smaller, and in an alloy it also counts how the atoms share the space.", "Our own script averages the atoms' charges, and gives any maximum of the density on a bond between two like atoms of a non-metal or metalloid to those atoms.", "The values leave out spin–orbit coupling.", "The remaining notes are on the crystal's structure and ground state.", "The gap of a halide in r²SCAN+rVV10 is typically 25 to 35% too narrow, by our tests.", "With spin–orbit coupling a gap in r²SCAN+rVV10 is usually too narrow, so it needn't be nearer the real one than the gap without."], "structure": {"cell": {"a": 5.752, "c": 18.494}, "sites": [["Cs", "2a", 0, 0, 0], ["Cs", "2a", 0, 0, 0.2721], ["Sn", "2a", 0, 0, 0.6259], ["I", "2a", 0, 0, 0.7999], ["Br", "2a", 0, 0, 0.4697], ["Br", "4b", 0, 0.5, 0.1304]], "relaxed_in": "r²SCAN+rVV10", "starting_structure": "a calculated one from the Open Quantum Materials Database"}, "values": {"mean_charges_e": {"Cs": 0.86, "Sn": 1.14, "I": -0.73, "Br": -0.71}, "charges_of_unlike_sites_e": {"Br1": -0.75, "Br2": -0.69}, "mean_basin_volumes_Å3": {"Cs": 41.8, "Sn": 22.1, "I": 60.0, "Br": 41.7}}, "ground_state": {"method": "r²SCAN+rVV10", "program": "our DFT code", "energy_above_hull_meV_per_atom": 12, "magnetic_order": "none"}, "notes_on_the_results": {"notes": ["The basins leave out 5% of the cell, where the density is under 0.001 electrons per bohr³."]}, "run_times": {"this_property": ["Our DFT code, r²SCAN+rVV10 single point with Bader charges (7 atoms, 147 k-points): 32 s on 4 vCPUs (Intel Xeon)."]}}